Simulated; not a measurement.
{"formula": "YbPO4", "space_group": "I4_1/a", "property": "a calculation that gave no result", "of": {"calculation": "harmonic phonons", "settings": {"functional": "r2SCAN", "listed": true}}, "method": {"name": "harmonic phonons, for the crystal as relaxed in r²SCAN", "program": "dft"}, "notes": ["The remaining notes are on the crystal's structure and ground state.", "A real form can lie above another if it is made at high pressure or temperature. DFT can also misrank two forms, as r²SCAN puts rutile above anatase, and hcp Co above bcc.", "r²SCAN binds trivalent Yb too weakly, by about 0.6 eV for each Yb atom beyond its usual error, and divalent YbCl₂ by 0.4, in our tests against measurement. It also puts Yb's filled 4f levels too high, which narrows the gap of a compound of divalent Yb or closes it.", "Beside the open 4f shell of trivalent Ce, Eu or Yb, the gap in r²SCAN usually opens at the 4f levels, and was 4 to 8 times too narrow in our tests on five oxides.", "With spin–orbit coupling a gap in r²SCAN is usually too narrow, so it needn't be nearer the real one than the gap without.", "r²SCAN can choose the wrong magnetic order, or give one to a crystal that really has none."], "caution": "Some of these results are doubtful; see the notes after them.", "structure": {"origin_choice": 2, "cell": {"a": 4.781, "c": 11.015}, "sites": [["Yb", "4a", 0, 0.25, 0.125], ["P", "4b", 0, 0.25, 0.625], ["O", "16f", 0.1278, 0.0076, 0.6998]], "relaxed_in": "r²SCAN", "starting_structure": "a calculated one from the Materials Project"}, "ground_state": {"method": "r²SCAN", "program": "dft", "energy_above_hull_meV_per_atom": 66, "magnetic_order": "ferromagnetic", "kind_of_order_is_decided_in_this_method": false}, "notes_on_the_results": {"notes": ["The spectrum isn't settled, since in the runs for the forces the crystal didn't keep the energy or the gap with which it relaxed.", "The remaining notes are on the crystal's structure and ground state.", "The crystal lies 66 meV per atom above another structure of this formula, a measured one (COD 9001660) in space group I4_1/amd.", "The magnetic order is undecided, since the lowest states are too close to rank with confidence.", "The gap depends on the order: in r²SCAN and on the same k-points, another state, with opposed spins and no net moment, has a gap that is 0.06 eV wider."]}, "run_times": {"this_calculation": ["r²SCAN single point (12 atoms, 512 k-points, spin-polarised): 47 s on 16 vCPUs (Intel Xeon)."]}}